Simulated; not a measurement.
{"material": "amorphous SiO₂/largely crystalline HfO₂ with an oxide layer of 75% Ti and 25% Sr", "family": "dipole layers between amorphous silica and largely crystalline hafnia", "design": {"dopant": "Ti", "codopant": "Sr", "share": 25}, "added_cations_1e14_per_cm2": {"Sr": 1.81, "Ti": 5.44}, "method": "Learned potentials made this structure. NEP89 quenched the two films, and PET-MAD relaxed them, and then, with every mass set to 25 u, melted the middle of the stack at 5000 K, held it at 3200 K for 4.5 ps, cooled it to 1400 K in 9 ps and then to 100 K, and relaxed it. r²SCAN at 500 eV (PAW, Γ point, dipole correction) then relaxed it for up to 12 steps, towards 0.12 eV/Å. Atoms tagged 0 stayed where the potentials put them, and those tagged 2 moved as one body. The undoped stacks' and crystalline oxides' values were calculated beforehand in the DFT code, with the same PAW files. A threshold shift is the vacuum step of a blank, which is the same stack with a layer of HfO₂, less this stack's.", "check_against_measurements": "This method missed its check: for six elements, differences between mean shifts were 0.32 V off, where 0.25 was allowed and predicting no change gives 0.44. That supports a large change's direction, and not its size. The other quantities are unchecked. Measured with Sr alone, in other stacks: the most negative of five caps of unknown dose (Kirsch et al., Applied Physics Letters, 2008), whose shifts were 0.25 to 0.6 V in size (Sivasubramani et al., VLSI Symposium 2007). Measured with Ti alone, in other stacks: about +0.25 V for 1 nm of its oxide (Maeng et al., Applied Physics Letters 96, 082905, 2010).", "limits": "There is no silicon channel, gate metal or fixed charge, and the layer was put at the interface by hand. The potentials have no explicit long-range electrostatics. PET-MAD's energies favour large dipoles more than r²SCAN's do, so it probably exaggerates differences between layers. The slab's free faces can set its gap. The melt's height is fixed by an assumed volume for each oxide, which the added thickness mostly repeats.", "note": "This is one small glass. Its step scatters from glass to glass by 0.6 to 1.2 V, depending on the layer, so only the mean of many is a prediction. A state's shares are as the DFT code divides it among the atoms, and another division would give other shares.", "zero_of_the_shifts": "The blank only adds HfO₂ to HfO₂, which should shift nothing, yet its vacuum step lies 0.26 ± 0.05 V from that of the stack with no layer, for an unknown cause. So the zero of these shifts is unsure by about that much, and those from the blank were mostly more negative than the measured ones.", "threshold_shift_of_all_cells_V": {"mean": -0.443, "standard_error": 0.079, "cells": 128, "mean_from_the_stack_with_no_layer": -0.178}, "r2SCAN": {"vacuum_step_hafnia_less_silica_eV": -2.314, "slab_gap_eV": 2.303, "highest_filled_state_shares": {"O": 0.95, "Si": 0.05, "Hf": 0.0, "Ti": 0.0, "Sr": 0.01}, "lowest_empty_state_shares": {"O": 0.2, "Si": 0.0, "Hf": 0.06, "Ti": 0.75, "Sr": 0.0}, "threshold_shift_V": 1.037, "largest_force_left_eV_per_angstrom": 0.069, "dopants": {"Sr": {"effective_coordination_number": 4.86, "oxygen_bond_angstrom": 2.485, "share_of_its_oxygens_on_Si": 0.6, "share_of_its_oxygens_on_Hf": 0.5}, "Ti": {"effective_coordination_number": 4.51, "oxygen_bond_angstrom": 1.891, "share_of_its_oxygens_on_Si": 0.27, "share_of_its_oxygens_on_Hf": 0.73}}, "Si_O_Si_bridges": 42, "oxygens_on_one_Si": 12, "O_O_bonds": 0}, "structure_from_the_learned_potentials": {"cell_angstrom": [10.5, 10.5, 29.0], "elements": "O O O O O O Si O Si Si Si O O O O O Si Si Si O O O O O O Si Si Si O O O Si O O O O Si O O O O Si O O O O Si Si O O Si Si O O Si O O O O O Si Si Si Si O O O Si O O O Si O O Hf O O Hf Hf Hf O O O Hf O O O O Hf O O O Hf O O Hf O O O O Hf O Hf O O Hf O O O O O O Hf Hf Hf O Hf Hf O O O Hf Hf O Hf O O O Hf O Hf O O O O O O O O Hf Hf O O Hf Ti O O Ti O O O Ti Ti O O O O O Ti Sr Sr O O O Ti O", "tags": "0100011001001011101011011001110111101000011011110111000011000001101010102222111211211221221221212221112212222111221111111222111212112121212222111111111111111111111111", "positions_angstrom": [[2.609, 7.785, 8.258], [7.266, 6.937, 13.731], [5.663, 5.964, 8.475], [4.306, 8.141, 6.31], [8.296, 1.01, 6.146], [4.354, 7.255, 14.07], [8.215, 10.177, 11.02], [8.242, 5.737, 7.47], [5.286, 4.387, 8.409], [9.566, 6.448, 10.412], [10.488, 8.053, 6.424], [6.395, 3.799, 7.399], [3.082, 1.03, 12.361], [2.153, 3.563, 5.69], [5.353, 3.757, 9.865], [1.952, 8.186, 14.065], [2.26, 5.01, 11.707], [8.825, 5.439, 5.983], [1.226, 8.236, 9.095], [3.838, 4.085, 7.747], [1.344, 9.87, 9.374], [3.67, 4.122, 11.916], [0.274, 1.742, 5.98], [4.953, 0.498, 10.504], [5.68, 0.496, 12.898], [6.728, 1.001, 6.476], [0.624, 3.317, 6.224], [3.166, 7.792, 13.02], [8.128, 6.852, 9.639], [9.766, 10.386, 10.659], [6.477, 1.127, 8.104], [5.89, 0.078, 9.251], [3.393, 3.677, 16.256], [7.196, 9.766, 9.822], [5.755, 5.609, 11.81], [6.797, 8.0, 7.494], [0.601, 3.823, 9.443], [1.538, 8.068, 5.906], [9.853, 0.628, 8.174], [2.889, 5.972, 6.234], [6.051, 10.086, 6.053], [1.928, 3.301, 16.786], [0.556, 2.184, 9.876], [4.785, 4.361, 5.33], [3.872, 9.018, 12.182], [1.885, 4.584, 10.13], [4.274, 0.113, 11.979], [0.208, 0.588, 9.543], [9.567, 6.902, 5.686], [9.892, 4.87, 9.961], [6.781, 1.674, 12.522], [8.516, 7.767, 13.081], [9.976, 4.324, 5.654], [4.895, 9.647, 8.374], [7.15, 6.618, 8.287], [6.222, 2.207, 5.493], [0.852, 3.035, 15.677], [2.758, 6.592, 11.978], [7.487, 4.775, 5.221], [0.604, 3.731, 7.778], [3.409, 4.463, 6.213], [5.507, 8.925, 7.056], [6.265, 3.812, 5.779], [5.198, 4.141, 11.412], [5.115, 9.634, 18.009], [0.049, 7.833, 8.075], [0.503, 7.347, 10.298], [2.859, 7.511, 6.674], [9.234, 6.753, 12.006], [9.984, 9.557, 6.075], [8.104, 9.122, 12.247], [9.77, 0.587, 6.567], [8.863, 3.634, 21.765], [1.87, 8.885, 21.772], [7.113, 10.298, 22.251], [3.613, 1.239, 23.779], [7.261, 2.306, 19.644], [3.633, 0.64, 18.488], [1.862, 3.434, 19.735], [5.365, 2.386, 23.353], [0.185, 4.734, 20.165], [8.322, 7.614, 17.636], [3.618, 8.93, 23.731], [8.547, 8.596, 19.628], [7.17, 4.673, 16.506], [1.866, 6.163, 21.963], [7.116, 6.489, 23.775], [9.154, 2.074, 17.906], [7.114, 5.048, 22.249], [1.865, 3.635, 21.768], [7.144, 4.797, 19.922], [5.368, 3.632, 21.766], [3.614, 10.298, 22.254], [1.628, 4.491, 17.91], [8.864, 8.882, 21.769], [5.474, 3.47, 16.197], [0.116, 6.489, 23.777], [5.363, 0.911, 21.965], [7.115, 1.24, 23.775], [0.237, 2.188, 19.802], [0.195, 0.615, 18.445], [3.713, 10.031, 20.171], [8.864, 2.386, 23.35], [3.616, 3.68, 23.725], [5.727, 9.479, 15.03], [1.867, 7.634, 23.355], [1.865, 0.912, 21.964], [0.114, 1.24, 23.778], [3.617, 6.487, 23.776], [3.943, 7.595, 19.576], [10.301, 7.574, 19.566], [3.579, 4.774, 20.057], [0.115, 10.299, 22.253], [3.615, 5.048, 22.249], [9.016, 3.499, 19.573], [5.175, 4.515, 18.092], [7.37, 0.986, 18.058], [3.672, 6.06, 18.243], [0.198, 10.007, 20.168], [1.275, 4.442, 12.781], [5.433, 6.919, 17.367], [5.366, 7.635, 23.351], [1.865, 2.385, 23.353], [0.114, 8.931, 23.728], [5.378, 3.274, 19.675], [3.034, 9.692, 16.089], [5.435, 4.601, 14.528], [8.865, 0.91, 21.963], [1.803, 8.5, 19.769], [5.363, 8.883, 21.766], [7.141, 5.891, 18.044], [6.97, 10.053, 20.038], [5.366, 6.16, 21.96], [3.55, 2.196, 19.877], [7.112, 8.931, 23.725], [0.354, 7.158, 16.742], [7.115, 3.682, 23.727], [9.162, 5.0, 18.158], [0.112, 3.682, 23.724], [0.115, 5.05, 22.25], [8.866, 7.635, 23.354], [8.866, 6.162, 21.963], [6.798, 7.517, 19.704], [4.644, 8.485, 16.27], [6.327, 0.688, 14.988], [8.925, 10.084, 18.364], [7.809, 10.21, 16.183], [5.41, 8.749, 19.762], [9.229, 8.264, 14.486], [2.982, 7.217, 16.624], [6.068, 3.056, 12.206], [0.151, 6.229, 18.253], [1.675, 8.479, 15.863], [1.987, 1.958, 17.829], [7.593, 1.728, 13.913], [0.182, 9.761, 16.401], [1.915, 9.899, 18.367], [5.289, 1.803, 18.141], [9.05, 8.88, 16.225], [2.649, 2.744, 13.81], [8.974, 3.246, 15.552], [7.743, 1.202, 11.346], [1.854, 6.664, 18.952], [4.885, 1.747, 15.176], [5.713, 6.071, 13.568], [6.995, 2.034, 16.377]]}, "structure_after_r2SCAN": {"cell_angstrom": [10.5, 10.5, 29.0], "elements": "O O O O O O Si O Si Si Si O O O O O Si Si Si O O O O O O Si Si Si O O O Si O O O O Si O O O O Si O O O O Si Si O O Si Si O O Si O O O O O Si Si Si Si O O O Si O O O Si O O Hf O O Hf Hf Hf O O O Hf O O O O Hf O O O Hf O O Hf O O O O Hf O Hf O O Hf O O O O O O Hf Hf Hf O Hf Hf O O O Hf Hf O Hf O O O Hf O Hf O O O O O O O O Hf Hf O O Hf Ti O O Ti O O O Ti Ti O O O O O Ti Sr Sr O O O Ti O", "tags": "0100011001001011101011011001110111101000011011110111000011000001101010102222111211211221221221212221112212222111221111111222111212112121212222111111111111111111111111", "positions_angstrom": [[2.609, 7.785, 8.258], [7.281, 6.902, 13.675], [5.663, 5.964, 8.475], [4.306, 8.141, 6.31], [8.296, 1.01, 6.146], [4.369, 7.209, 13.988], [8.228, 10.119, 10.952], [8.242, 5.737, 7.47], [5.286, 4.387, 8.409], [9.583, 6.42, 10.379], [10.488, 8.053, 6.424], [6.395, 3.799, 7.399], [3.06, 0.9, 12.292], [2.153, 3.563, 5.69], [5.368, 3.701, 9.835], [1.968, 8.134, 13.936], [2.272, 4.959, 11.65], [8.825, 5.439, 5.983], [1.231, 8.227, 9.089], [3.838, 4.085, 7.747], [1.361, 9.86, 9.357], [3.68, 4.066, 11.873], [0.274, 1.742, 5.98], [4.972, 0.509, 10.466], [5.701, 0.422, 12.811], [6.728, 1.001, 6.476], [0.624, 3.317, 6.224], [3.193, 7.734, 12.913], [8.139, 6.845, 9.637], [9.782, 10.335, 10.632], [6.477, 1.127, 8.104], [5.907, 0.067, 9.227], [3.446, 3.57, 16.098], [7.194, 9.706, 9.775], [5.783, 5.554, 11.735], [6.797, 8.0, 7.494], [0.602, 3.793, 9.429], [1.538, 8.068, 5.906], [9.853, 0.628, 8.174], [2.889, 5.972, 6.234], [6.051, 10.086, 6.053], [1.981, 3.184, 16.619], [0.559, 2.161, 9.877], [4.785, 4.361, 5.33], [3.929, 8.934, 12.076], [1.902, 4.548, 10.083], [4.29, 0.042, 11.903], [0.221, 0.568, 9.53], [9.567, 6.902, 5.686], [9.9, 4.842, 9.948], [6.788, 1.604, 12.418], [8.532, 7.721, 13.013], [9.976, 4.324, 5.654], [4.895, 9.647, 8.374], [7.15, 6.618, 8.287], [6.222, 2.207, 5.493], [0.895, 2.904, 15.523], [2.794, 6.53, 11.891], [7.487, 4.775, 5.221], [0.604, 3.731, 7.778], [3.409, 4.463, 6.213], [5.507, 8.925, 7.056], [6.265, 3.812, 5.779], [5.206, 4.081, 11.375], [5.176, 9.516, 17.826], [0.049, 7.833, 8.075], [0.519, 7.321, 10.288], [2.859, 7.511, 6.674], [9.254, 6.686, 11.982], [9.984, 9.557, 6.075], [8.111, 9.073, 12.19], [9.77, 0.587, 6.567], [8.948, 3.536, 21.577], [1.955, 8.787, 21.584], [7.198, 10.2, 22.062], [3.698, 1.141, 23.591], [7.353, 2.225, 19.477], [3.718, 0.53, 18.298], [1.944, 3.326, 19.556], [5.45, 2.288, 23.165], [0.27, 4.642, 19.981], [8.364, 7.544, 17.47], [3.703, 8.832, 23.542], [8.614, 8.493, 19.448], [7.232, 4.596, 16.323], [1.951, 6.065, 21.774], [7.201, 6.391, 23.586], [9.241, 1.981, 17.738], [7.2, 4.95, 22.061], [1.95, 3.537, 21.58], [7.219, 4.705, 19.744], [5.453, 3.534, 21.578], [3.699, 10.2, 22.065], [1.673, 4.374, 17.735], [8.95, 8.784, 21.58], [5.528, 3.374, 16.039], [0.201, 6.391, 23.588], [5.448, 0.813, 21.776], [7.2, 1.142, 23.587], [0.323, 2.089, 19.629], [0.28, 0.508, 18.254], [3.804, 9.942, 19.987], [8.949, 2.288, 23.162], [3.701, 3.582, 23.536], [5.82, 9.37, 14.881], [1.952, 7.536, 23.166], [1.95, 0.814, 21.776], [0.199, 1.142, 23.589], [3.702, 6.389, 23.587], [4.014, 7.497, 19.406], [10.37, 7.475, 19.398], [3.654, 4.678, 19.875], [0.2, 10.201, 22.065], [3.7, 4.95, 22.06], [9.104, 3.396, 19.385], [5.25, 4.406, 17.923], [7.46, 0.901, 17.893], [3.749, 5.967, 18.072], [0.297, 9.909, 19.982], [1.278, 4.407, 12.723], [5.493, 6.814, 17.186], [5.451, 7.537, 23.162], [1.95, 2.287, 23.164], [0.199, 8.833, 23.54], [5.456, 3.161, 19.5], [3.119, 9.621, 15.914], [5.454, 4.531, 14.398], [8.95, 0.812, 21.774], [1.873, 8.394, 19.59], [5.448, 8.785, 21.577], [7.211, 5.787, 17.867], [7.042, 9.956, 19.848], [5.451, 6.062, 21.772], [3.621, 2.094, 19.69], [7.197, 8.833, 23.537], [0.41, 7.111, 16.624], [7.2, 3.584, 23.538], [9.227, 4.921, 17.989], [0.197, 3.584, 23.535], [0.2, 4.952, 22.062], [8.951, 7.537, 23.165], [8.951, 6.064, 21.774], [6.865, 7.422, 19.53], [4.702, 8.374, 16.078], [6.387, 0.588, 14.866], [9.01, 9.982, 18.198], [7.865, 10.147, 16.052], [5.48, 8.653, 19.573], [9.283, 8.199, 14.399], [3.023, 7.152, 16.492], [6.064, 2.989, 12.166], [0.242, 6.123, 18.099], [1.733, 8.436, 15.738], [2.062, 1.842, 17.65], [7.634, 1.638, 13.789], [0.249, 9.714, 16.27], [2.003, 9.764, 18.175], [5.387, 1.676, 18.002], [9.108, 8.822, 16.124], [2.64, 2.643, 13.682], [9.032, 3.186, 15.341], [7.746, 1.155, 11.236], [1.933, 6.55, 18.796], [4.93, 1.626, 15.08], [5.736, 6.024, 13.479], [7.072, 1.969, 16.23]]}, "run_times": ["melt and quench of 2 cells with the learned potential PET-MAD, 64 runs (166 atoms): 2,059 to 6,243 s each on 4 vCPUs (AMD EPYC, Intel Xeon).", "r²SCAN relaxation, 128 runs (166 atoms): 95 to 902 s each on 16 vCPUs (AMD EPYC, Intel Xeon).", "HSE06 single point, 4 runs (166 atoms): 474 to 616 s each on 16 vCPUs (AMD EPYC)."]}